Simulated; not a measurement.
{"formula": "Pd9Pt2Zn", "space_group": "P4/mmm", "property": "electric field gradients and quadrupole couplings", "method": {"name": "r²SCAN", "program": "our DFT code", "known_error": "These runs use our DFT code's usual PAW data, as the ground state did."}, "notes": ["The gradients are for atoms at rest. Vzz is the tensor's principal value of largest size. A coupling is the size of eQVzz/h, for the isotope's tabulated quadrupole moment Q (Stone, IAEA, INDC(NDS)-0833, 2021). A site's number counts its element's sites in the structure's order.", "Spin–orbit coupling is left out, which can move the gradients at and beside Pt. In our tests it moved some heavy elements' by next to nothing, and Bi's in Bi₂Se₃ by over half.", "We haven't compared a gradient at Pt with measurement, so the known error doesn't cover it.", "The gradients are those of the magnetic state, whose order, uneven filling of the orbitals or slight distortion can give a site a gradient or an asymmetry that the structure's symmetry forbids. Where it makes a site's atoms differ, the largest is given. An NQR line leaves out the hyperfine field of that order, which would split it."], "caution": "Some of these results are doubtful; see the notes after them.", "values": {"sites": {"Pd1": {"Vzz_1e21_V_per_m2": -1.1, "asymmetry": 0.0, "isotope": "105Pd", "quadrupole_coupling_size_MHz": 17.5, "highest_NQR_line_MHz": 5.26}, "Pd2": {"Vzz_1e21_V_per_m2": -1.61, "asymmetry": 0.28, "isotope": "105Pd", "quadrupole_coupling_size_MHz": 25.7, "highest_NQR_line_MHz": 7.58}, "Pd3": {"Vzz_1e21_V_per_m2": -2.49, "asymmetry": 0.0, "isotope": "105Pd", "quadrupole_coupling_size_MHz": 39.7, "highest_NQR_line_MHz": 11.9}, "Pd4": {"Vzz_1e21_V_per_m2": -0.42, "asymmetry": 0.95, "isotope": "105Pd", "quadrupole_coupling_size_MHz": 6.74, "highest_NQR_line_MHz": 1.8}, "Pt": {"Vzz_1e21_V_per_m2": -1.78, "asymmetry": 0.0, "Vzz_axis": "along c"}, "Zn": {"Vzz_1e21_V_per_m2": -0.16, "asymmetry": 0.0, "isotope": "67Zn", "quadrupole_coupling_size_MHz": 0.46, "highest_NQR_line_MHz": 0.138}}}, "structure": {"cell": {"a": 3.891, "c": 11.769}, "sites": [["Pd", "1a", 0, 0, 0], ["Pd", "2e", 0, 0.5, 0.5], ["Pd", "2g", 0, 0, 0.3301], ["Pd", "4i", 0, 0.5, 0.1623], ["Pt", "2h", 0.5, 0.5, 0.3334], ["Zn", "1c", 0.5, 0.5, 0]], "relaxed_in": "r²SCAN", "starting_structure": "a calculated one from the Alexandria database"}, "ground_state": {"method": "r²SCAN", "program": "our DFT code", "energy_above_hull_meV_per_atom": 13, "magnetic_order": "ferromagnetic", "kind_of_order_is_decided_in_this_method": false}, "notes_on_the_results": {"notes": ["By Löwdin's projections in our DFT code, Pt's d orbitals hold 8.99 electrons, and dxy + dx²−y² − (dxz + dyz)/2 − dz² is −0.02, with z along the axis of Vzz. These counts move charge from anions to cations, so they compare only between sites with like neighbours, and to about 0.03 electron. A positive imbalance makes Vzz more positive, but uneven p orbitals, which aren't counted, often outweigh it.", "The gradient at Pd1, Pd2, Pd3, Pd4 and Pt is what is left of large parts that cancel. In our repeats of gradients over 0.3 × 10²¹ V/m² that passed our other checks, our DFT code's and VASP's sizes differed by over a quarter at 3 of 36 sites of Pd.", "At Pd1, Pd2, Pd3, Pd4 and Zn, a coarser mesh of k-points may change the gradient by up to a quarter, or by 0.04 × 10²¹ V/m² where it is small.", "Where the asymmetry is near 1, Vzz's sign and axis say little.", "The remaining notes are on the crystal's structure and ground state.", "The magnetic order is undecided, since the lowest states are too close to rank with confidence. DFT often gives a metal weak moments that the real one lacks, so this one's may not be real.", "Spin–orbit coupling takes the ground state's largest spin moment from 0.42 to 0.18 μB."]}, "run_times": {"this_property": ["Our DFT code, r²SCAN single point with electric field gradients, 3 runs (12 atoms, 1,024 k-points, spin-polarised): 42 s to 2.4 min each on 16 vCPUs (Intel Xeon), summing to 3.9 min.", "Our DFT code, r²SCAN search for the lowest filling of the orbitals with electric field gradients (12 atoms, 1,024 k-points, spin-polarised): 2.6 min on 16 vCPUs (Intel Xeon).", "Our DFT code, r²SCAN single point with electric field gradients on a coarser k-mesh as a check, 3 runs (12 atoms, 486 k-points, spin-polarised): 87 s to 2.6 min each on 4 vCPUs (Intel Xeon), summing to 5.5 min.", "Our DFT code, r²SCAN search for the lowest filling of the orbitals with electric field gradients on a coarser k-mesh as a check (12 atoms, 486 k-points, spin-polarised): 3.4 min on 4 vCPUs (Intel Xeon).", "Our DFT code, r²SCAN single point (12 atoms, 648 k-points, spin-polarised): 38 s on 16 vCPUs (AMD EPYC).", "Together these used 2.5 vCPU-hours."]}}